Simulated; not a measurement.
{"formula": "Ba2Sr6Ir", "space_group": "Fm-3m", "property": "relaxed structure and formation energy", "method": {"name": "r²SCAN", "program": "our DFT code", "known_error": "On alloys and other crystals with few anions or none in our tests, it missed measured formation enthalpies by 0.05 eV per atom and volumes by 1.5% on average. Its competing phases and elements may have used any of our builds. Put on one zero, their energies agreed within 0.13 meV per atom in nine of ten, but about one magnetic run in fifty ended in another state."}, "notes": ["A learned potential took the relaxation's first steps, and DFT finished it. No distortion of lower symmetry was looked for, except any that an order of spins or orbitals brings, so the crystal may be unstable against one.", "The values with spin–orbit coupling rest on a further run, with no atom moved and the spins started along c. All the others leave it out. In our tests on six compounds, our DFT code and VASP differed by 0.01 eV per atom on average in the coupling's effect on the formation energy.", "The hull is built from a list of measured and predicted phases of these elements, in the same method. Most of those were relaxed by a learned potential and then loosely by DFT, which in a few left the potential's cell as it was.", "In our tests the cohesive energies of 22 transition metals missed by 0.4 eV per atom on average, and a compound carries its elements' errors in proportion.", "The states at the Fermi level are averaged over about 0.1 eV.", "The formation energy is relative to bcc Ba, fcc Sr (ferromagnetic in r²SCAN, unlike the real metal; the moments lower that metal by about 8 meV per Sr atom) and fcc Ir.", "Our list of phases has no other structure of this formula, so none was compared."], "caution": "Some of these results are doubtful; see the notes after them.", "values": {"formation_energy_eV_per_atom": -0.116, "energy_above_hull_meV_per_atom": 14, "cohesive_energy_eV_per_atom": 2.56, "band_gap_eV": 0.0, "states_at_fermi_level_per_eV_per_atom": 0.81, "unenhanced_sommerfeld_coefficient_mJ_per_K2_per_mol_of_atoms": 1.9, "density_g_per_cm3": 3.51, "volume_Å3_per_atom": 52.25, "magnetic_order": "ferromagnetic", "kind_of_order_is_decided_in_this_method": false, "net_moment_μB_per_formula_unit": 0.5, "formation_energy_with_spin_orbit_eV_per_atom": -0.102, "band_gap_with_spin_orbit_eV": 0.0, "states_at_fermi_level_with_spin_orbit_per_eV_per_atom": 0.8, "dimensions_of_bonding": 3, "is_polar": false, "nearest_neighbours_Å": {"Sr–Ir": 2.94, "Ba–Sr": 4.37}, "neighbours": {"Ba": "12 Sr at 4.37 Å [cuboctahedron]", "Sr": "1 Ir at 2.94 Å, 4 Sr at 4.15 Å and 4 Ba at 4.37 Å", "Ir": "6 Sr at 2.94 Å [octahedron]"}, "lowest_mixture_of_other_formulas": [{"formula": "Sr6Ir", "space_group": "Pnma", "share_of_atoms": 0.533, "formation_energy_eV_per_atom": -0.158, "structure_is_from": "Alexandria"}, {"formula": "Ba6Ir", "space_group": "Pnma", "share_of_atoms": 0.245, "formation_energy_eV_per_atom": -0.181, "structure_is_from": "Alexandria"}, {"formula": "BaSr17", "space_group": "C2/m", "share_of_atoms": 0.222, "formation_energy_eV_per_atom": -0.006, "structure_is_by_analogy": true}], "energy_above_that_mixture_meV_per_atom": 14}, "structure": {"cell": {"a": 12.344}, "sites": [["Ba", "8c", 0.25, 0.25, 0.25], ["Sr", "24e", 0.2378, 0, 0], ["Ir", "4a", 0, 0, 0]], "relaxed_in": "r²SCAN", "before_relaxation": {"source": "a calculated one from the Alexandria database", "space_group": "Fm-3m", "cell": {"a": 12.257}, "sites": [["Ba", "8c", 0.25, 0.25, 0.25], ["Sr", "24e", 0.2397, 0, 0], ["Ir", "4a", 0, 0, 0]]}}, "notes_on_the_results": {"notes": ["The relaxed crystal is itself among the listed phases, one from Alexandria.", "The magnetic order is undecided, since the lowest states are too close to rank with confidence. DFT often gives a metal weak moments that the real one lacks, so this one's may not be real."]}, "run_times": {"relaxation_and_ground_state": ["The learned potential PET-MAD, first guess at the structure, which DFT may not use (9 atoms): 10 s on 4 vCPUs (Intel Xeon).", "Our DFT code, r²SCAN single point, 6 runs: from 8 s (9 atoms, 4×4×4 k-mesh, light settings) to 2.4 min (18 atoms, 32 k-points, spin-polarised, light settings) on 4 vCPUs (AMD EPYC), summing to 4.3 min.", "Our DFT code, r²SCAN relaxation, 3 runs (9 atoms): from 8 s (6×6×6 k-mesh, 2 steps) to 35 s (6×6×6 k-mesh, spin-polarised, 3 steps) on 16 vCPUs (AMD EPYC), summing to 69 s.", "Our DFT code, r²SCAN single point with band energies (9 atoms, 6×6×6 k-mesh, bands at 32 k-points, spin-polarised): 29 s on 16 vCPUs (AMD EPYC).", "Our DFT code, r²SCAN single point with density of states (9 atoms, 4×4×4 k-mesh, 8×8×8 k-mesh for the density of states, spin-polarised): 18 s on 16 vCPUs (AMD EPYC).", "Our DFT code, r²SCAN+SOC single point with density of states (9 atoms, 4×4×4 k-mesh, 8×8×8 k-mesh for the density of states): 67 s on 16 vCPUs (AMD EPYC).", "Together these used 67 vCPU-minutes."]}}